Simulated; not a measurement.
{"formula": "Li2AuPS4", "space_group": "I-4", "property": "band gap", "method": {"name": "HSE06, without phonons or spin–orbit coupling, but for the values that name the coupling", "program": "dft", "known_error": "In our tests on 150 semiconductors to which it gave 1 to 4 eV, HSE06 missed the measured gap by 0.3 eV on average, and was up to about 1 eV too narrow in ionic ones."}, "notes": ["The change that spin–orbit coupling makes to the gap is from HSE06 made self-consistent with it.", "In our tests on 16 gaps under 4 eV, HSE06 with the coupling was 0.2 eV narrower than measured on average, and it can be 1 eV narrower in an ionic crystal.", "Coordinates of k are in the reciprocal axes of the conventional cell."], "values": {"band_gap_eV": 3.07, "gap_type": "direct", "valence_top_at": "zone-boundary point k = (0.5, 0.5, 0)", "conduction_bottom_at": "zone-boundary point k = (0.5, 0.5, 0)", "least_direct_gap_eV": 3.07, "band_gap_with_spin_orbit_eV": 3.01, "least_direct_gap_with_spin_orbit_eV": 3.01}, "structure": {"cell": {"a": 5.537, "c": 10.464}, "sites": [["Li", "2a", 0, 0, 0], ["Li", "2c", 0, 0.5, 0.25], ["Au", "2b", 0, 0, 0.5], ["P", "2d", 0, 0.5, 0.75], ["S", "8g", 0.2094, 0.2774, 0.862]], "relaxed_in": "r²SCAN", "starting_structure": "a calculated one from the Alexandria database"}, "ground_state": {"method": "r²SCAN", "program": "dft", "energy_above_hull_meV_per_atom": 85, "band_gap_eV": 2.33, "band_gap_with_spin_orbit_eV": 2.27, "magnetic_order": "none"}, "run_times": {"this_property": ["HSE06 single point (8 atoms, 4×4×4 k-mesh): 10 s on 16 vCPUs (Intel Xeon).", "HSE06 single point with band energies (8 atoms, 3×3×3 k-mesh, bands at 2 k-points): 12 s on 16 vCPUs (Intel Xeon).", "HSE06+SOC single point with band energies (8 atoms, 3×3×3 k-mesh, bands at 2 k-points): 57 s on 16 vCPUs (Intel Xeon).", "Together these used 21 vCPU-minutes."]}}